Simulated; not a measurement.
{"formula": "FeAlO2Cl2", "space_group": "Pmm2", "property": "magnetic ground state among collinear orders", "method": {"name": "r²SCAN+U+rVV10 (U = 2.5 eV on Fe)", "program": "dft", "known_error": "On oxides and halides with a U in our tests, it told rightly whether a magnet has a net moment or is an antiferromagnet in 158 of 184, missed measured ordered moments by 0.3 μB on average, and gave an order to 10 of 11 that really have none. Its competing phases and elements may have used any of our builds. Put on one zero, their energies agreed within 0.13 meV per atom in nine of ten, but about one magnetic run in fifty ended in another state."}, "notes": ["The moments are spins alone, and a site's is that within a sphere whose radius is about 0.4 of its atom's shortest bond.", "A label such as O2 counts that element's sites, in the structure's order.", "In our tests on oxides, the gap in r²SCAN with a U missed measured ones by 0.5 eV on average, and was about as often too wide as too narrow."], "caution": "Some of these results are doubtful; see the notes after them.", "structure": {"cell": {"a": 3.21, "b": 3.688, "c": 7.879}, "sites": [["Fe", "1a", 0, 0, 0], ["Al", "1d", 0.5, 0.5, 0.2228], ["O", "1b", 0, 0.5, 0.0748], ["O", "1c", 0.5, 0, 0.1713], ["Cl", "1b", 0, 0.5, 0.4344], ["Cl", "1c", 0.5, 0, 0.7807]], "relaxed_in": "r²SCAN+U+rVV10 (U = 2.5 eV on Fe)", "starting_structure": "a calculated one from the Open Quantum Materials Database"}, "values": {"magnetic_order": "antiferromagnetic", "kind_of_order_is_decided_in_this_method": true, "net_moment_μB_per_formula_unit": 0.0, "site_moments_μB": {"Fe": [3.86, -3.86], "O2": [0.18, -0.18], "Cl2": [0.19, -0.19]}, "list_of_orders": [{"order": "the ground state's order (spins opposed in none of the Fe–Fe pairs at 3.20 Å, all at 3.71 Å and none at 7.88 Å)", "energy_meV_per_magnetic_atom": -107}, {"order": "spins opposed in none of the Fe–Fe pairs at 3.20 Å, all at 3.71 Å and all at 7.88 Å", "energy_meV_per_magnetic_atom": -107}, {"order": "spins opposed in half of the Fe–Fe pairs at 3.20 Å, all at 3.71 Å and none at 7.88 Å", "energy_meV_per_magnetic_atom": -104}, {"order": "spins opposed in all of the Fe–Fe pairs at 3.20 Å, all at 3.71 Å and none at 7.88 Å", "energy_meV_per_magnetic_atom": -95}, {"order": "parallel spins", "energy_meV_per_magnetic_atom": 0}]}, "ground_state": {"method": "r²SCAN+U+rVV10", "program": "dft", "energy_above_hull_meV_per_atom": 90}, "notes_on_the_results": {"notes": ["By their coarse meshes of k-points, the list's energies can be several meV off.", "Spins are parallel out to 3.21 Å, and opposed in all of the Fe–Fe pairs at 3.69 Å and in all at 4.89 Å. The spins form alternating (010) layers, 3.7 Å apart. The pairs that O bridges at over 140° are Fe–O–Fe at 3.69 Å (145°), all opposed.", "This is the lowest state found from 11 collinear starts. The list's distances and energies, per Fe, are from rougher runs with fewer k-points, on the structure relaxed from parallel spins. With the two compared states relaxed and with the full k-points, this state lies 110 meV per Fe below parallel spins. The list leaves out further states, from −94 up."]}}